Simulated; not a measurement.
{"formula": "La6Si2AsI3", "space_group": "C2/m", "property": "optical response and colour of a metal", "method": {"name": "r²SCAN+rVV10", "program": "dft", "known_error": "In our tests on 21 metals, its reflectance near 633 nm missed the measured one by 4 percentage points in the median, but by 19 to 28 in copper, TiN and AuAl₂, and in an earlier test by 38 in VN."}, "notes": ["The spectrum is that of independent particles, without local fields or spin–orbit coupling. The free electrons' damping isn't calculated, but taken as 0.1 eV. The transitions between bands are smeared by 0.1 eV, and their lifetimes, which would smooth peaks and dips, are left out.", "A reflectance is a flat surface's at normal incidence, and the colour is that of its mirror reflection in daylight. They and ε are means over polarisations. The film is free-standing and has that mean ε, and the sunlight is AM1.5G. The sphere is far smaller than the wavelength, and a value for a range is a mean over photon energy. The dip is the lowest clear local minimum from 390 to 750 nm, and its place is only rough.", "r²SCAN+rVV10 misplaces the f levels of La, so the transitions from or to them are unreliable.", "The lowest plasmon is taken as the first energy at which ε₁ rises through zero with an ε₂ under 2, or under 5 if that zero is sharp. The strongest peak of energy loss can lie far higher. Over 8 eV ε₁ often grazes zero, so the plasmon can be many eV wide, and another zero could have counted. Its energy hasn't been tested against measurement."], "structure": {"cell": {"a": 7.639, "b": 13.191, "c": 8.164, "beta": 108.08}, "sites": [["La", "4i", 0.2693, 0, 0.798], ["La", "8j", 0.2357, 0.1681, 0.2019], ["Si", "4g", 0, 0.3332, 0], ["As", "2a", 0, 0, 0], ["I", "2d", 0, 0.5, 0.5], ["I", "4h", 0, 0.1664, 0.5]], "relaxed_in": "r²SCAN+rVV10", "starting_structure": "a calculated one from the Alexandria database"}, "values": {"unscreened_plasma_energy_of_free_electrons_eV": 3.02, "least_unscreened_plasma_energy_over_polarisations_eV": 1.79, "polarisation_of_plasmon_and_onset": "in the direction in which the crystal conducts best", "lowest_plasmon_eV": 11.86, "interband_onset_eV": null, "reflectance_percent": {"450 nm": 32, "550 nm": 26, "633 nm": 24, "650 nm": 24}, "permittivity_at_633_nm": {"ε1": 4.7, "ε2": 5.0}, "dip_in_reflectance": {"wavelength_nm": 750, "reflectance_percent": 22}, "interband_ε2": {"0.5 eV": 16, "0.75 eV": 5.7, "1 eV": 7.3, "1.25 eV": 9.9, "1.5 eV": 5.2, "2 eV": 4.8, "3 eV": 9.7, "5 eV": 5.5}, "colour_CIELAB": {"L*": 58, "a*": 1, "b*": -9, "C*": 9}, "sunlight_absorbed_by_an_opaque_piece_percent": 62, "daylight_through_a_10_nm_film_percent": 57, "width_of_hyperbolic_range_eV": 0.52, "absorption_of_a_small_sphere_in_water_um2_per_um3": {"400 to 700 nm": 12, "700 to 1350 nm": 15}, "mean_interband_ε2_from_800_to_2500_nm": 8.0}, "ground_state": {"method": "r²SCAN+rVV10", "program": "dft", "energy_above_hull_meV_per_atom": 0, "magnetic_order": "none"}, "notes_on_the_results": {"notes": ["The free electrons' plasma energy is 3.02 eV (3.5 along b, 3.5 along a and 1.8 perpendicular to the ab plane). The plasmon is given for light polarised in the direction in which the crystal conducts best. That polarisation's ε₁ first rises through zero at 1.44 eV, but with an ε₂ of 4.2 that is too damped to count as a plasmon. With such a loss a zero counts only if its width is under a fifth of its energy, and this one's width is 0.97 eV. The lowest zero that is sharp, or has little loss, is the plasmon at 11.86 eV.", "Up to 8 eV, the mean ε₂ of the transitions between bands has local peaks of 12 at 1.2 eV, 9.8 at 3.1 eV and 7.5 at 7.1 eV. For light polarised in the direction in which the crystal conducts best, the ε₂ of the transitions between bands is already over 1 at 0.3 eV, the lowest energy that is looked at, so no onset is given. A clear window, in which it stays under 1 just above the plasmon, is looked for only where the plasmon lies under 5 eV.", "At 633 nm, depending on the polarisation, the reflectance runs from 21 to 29%, a contrast of 8 points.", "Between 0.5 and 5 eV, a small sphere of it in water absorbs with its most prominent peak at 1.28 eV, where its cross-section for each volume is 22 μm² per μm³ and ε is −2.3 + 4.2i for the polarisation that absorbs most. By 5 eV that cross-section has risen further, to 48. The sphere's plasmon needs ε₁ near −3.5 and a small ε₂.", "From 0.54 eV to 1.06 eV the crystal is hyperbolic: ε₁ is negative for one polarisation and positive for another, and in both larger in size than ε₂. The loss matters least at 0.76 eV, where ε is −23 + 9.1i along a and 15 + 4.3i perpendicular to the ab plane. Its lower end is set by the positive ε₁, and just beyond it ε is 4.4 + 4.9i perpendicular to the ab plane. Its upper end is set by the positive ε₁, and just beyond it ε is 21 + 22i perpendicular to the ab plane."]}, "run_times": {"this_property": ["r²SCAN+rVV10 single point with independent-particle optics (12 atoms, 180 k-points, 248 bands, k·p interpolation between the k-points): 3.2 min on 16 vCPUs (Intel Xeon)."]}}